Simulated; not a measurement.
{"capacitor": "A film of wurtzite AlN (0001), 8 cation planes thick, at the polar bulk's lattice, between Ru(0001) electrodes, with 2/3 N added for each outermost cation at the top face", "model": "It's a periodic stack at 0 K, which starts as one domain with abrupt, coherent interfaces, though the search may move their outermost anions. One slab of the electrode joins the film's top to the next image's bottom, which shorts the capacitor. The cell's area is 25.0 Å², each plane has 3 of the film's cations, and the electrodes are strained onto it. Unless a change is named, the film starts stoichiometric, in whole bilayers. Polarisation is counted from the flat, layered form's, so it points to the metal-polar face.", "method": "Plane-wave PAW DFT in VASP 6.6.1 at 520 eV, with 6 irreducible k-points, Gaussian smearing of 0.15 eV and no spin. For each face the learned potential PET-MAD proposed structures, from a basin-hopping search of the registry and the outermost atoms' places, at one orientation of the electrode. Where it found several low ones, they were ranked by three DFT steps each, in a film of 6 cation planes whose middle was held as in the bulk. The whole stack's atoms and its third cell vector were then relaxed in r²SCAN+rVV10, with PET-MAD proposing the steps. Every other method is a single point on that structure. A barrier is the distance from the Fermi level to the film's band edge, extrapolated to its outermost cations along the straight line of the electrostatic potential at its middle's atoms, whose slope is the field. In a polar (001) fluorite that line is fitted with a tail from each face, which falls to 31% a plane, so its field is the one that the middle would have without the faces' distortions. r²SCAN+rVV10's edges are those of a crystal that repeats the film's middle, on a Γ-centred mesh and without spin–orbit coupling. Each other method's edges are those, moved by its difference from r²SCAN+rVV10 in the bulk. r²SCAN+rVV10, PBEsol, LDA and RPBE, whose gaps are too small, are each self-consistent in the whole stack, as is TASK, whose gap is wider. The values with HSE06's edges keep r²SCAN+rVV10's potential and Fermi level in the stack. The polarisation is the Berry phase of the crystal that repeats the middle, and the displacement field adds the electrons' response to the film's field, by PBEsol's optical permittivity. A layer's offset is null where it lacks a fifth or more of the bulk's anions. A contact is a pair within 1.2 times the sum of its covalent radii, and isn't a bond where anions lie between two metals.", "known_errors": "These ideal interfaces miss our marks against measured ones, which are rough, oxidised and full of defects. Our 52 barriers with HSE06's edges are a mean of 0.6 eV (28%) off, counting three that we couldn't calculate as wholly wrong, and their changes between electrodes 0.47 eV (94%), with 71% of signs right. In GaN the Fermi level always came out too near the valence band, by up to 1.2 eV. In our own tests, HSE06 in the whole stack differed from its edges alone by a mean of 0.15 eV, and by up to 0.7 (25%). An electrode twice as thick moved two stacks' barriers by up to 0.07 eV (3%), and Quantum ESPRESSO matched VASP's PBEsol barriers to a mean of 0.01 eV (under 1%). The barriers' changes on switching also miss our mark. Eight are a mean of 0.7 eV (130%) from measured ones, which is worse than guessing no change. SrRuO₃'s screening length on BaTiO₃ is 2.1 and 3.4 times two measured ones. An electrode twice as thick moved two stacks' changes by 0.05 eV (14 and 10%). The four built-in voltages that we checked against measurements were a mean of 1.3 V (about 190%) off, and two had the wrong sign. These energies have no measured values to be checked against. Faces of nearly the same energy can have very different barriers, and the search can miss a lower one. Between HfO₂, Hf₀.₅Zr₀.₅O₂ and ZrO₂ on one electrode, beyond the usual shift between those films, 30% of the barriers differed by over 0.25 eV (14% of their mean), and the worst by 2.5 eV, which can reverse the change on switching. So such a difference may come from the face that was found, and not from the film or electrode.", "numerical_checks": {"polarised_upwards": "The relaxation took 4 DFT points, and left a largest force of 0.018 eV/Å. A single point with spin ended with no moment over 0.05 µB. A finer k-mesh moves PBEsol's barriers by up to 0.026 eV (0.6% of its gap), and the voltage across the film from -0.038 to -0.075 V (by 99%).", "polarised_downwards": "The relaxation took 12 DFT points, and left a largest force of 0.019 eV/Å. A single point with spin ended with no moment over 0.05 µB. A finer k-mesh moves PBEsol's barriers by up to 0.018 eV (0.4% of its gap), and the voltage across the film from -1.271 to -1.257 V (by 1%)."}, "doubts": ["Some of these results are doubtful; see the notes after them."], "the_film's_bulk": {"lattice": "stress-free", "atoms_in_its_cell": 4, "that_cell's_r²SCAN+rVV10_edges_A": [3.101, 3.101, 4.968], "angles_deg": [90.0, 90.0, 120.0], "gaps_eV": {"r²SCAN+rVV10": 4.93, "PBEsol": 4.22, "LDA": 4.32, "RPBE": 4.34, "TASK": 6.01, "HSE06": 5.67}, "the_polar_phase's_r²SCAN+rVV10_polarisation_across_the_film_uC_per_cm2": 135.2, "its_PBEsol_optical_permittivity": 4.7}, "the_electrodes": {"crystal": "hcp Ru", "face": "Ru(0001)", "r²SCAN+rVV10_bulk_a_b_c_A": [2.699, 2.699, 4.255], "principal_strains_to_fit_the_film_percent": [-0.5, -0.5], "atomic_planes": 6, "atoms_in_its_first_plane": {"Ru": 4}}, "on_switching": {"about": "Each polarity has its own lowest interfaces, so these include any change in their bonding or registry, which a real electrode may not follow. The effective screening length is ε₀ times the barrier's change over the displacement field's, and is negative where that bonding outweighs the imperfect screening.", "the_bottom_electrode": {"electron_barrier_with_the_polarisation_pointing_away_less_towards_it_eV": {"r²SCAN+rVV10": -0.03, "PBEsol": -0.07, "LDA": -0.05, "RPBE": -0.07, "TASK": 0.0, "the_methods_agree_in_sign": "too close to tell", "PBEsol_on_a_finer_k-mesh": -0.03}, "r²SCAN+rVV10_effective_screening_length_A": -0.001}, "the_top_electrode": {"electron_barrier_with_the_polarisation_pointing_away_less_towards_it_eV": {"r²SCAN+rVV10": -1.18, "PBEsol": -1.16, "LDA": -1.15, "RPBE": -1.15, "TASK": -1.27, "the_methods_agree_in_sign": "yes", "PBEsol_on_a_finer_k-mesh": -1.15}, "r²SCAN+rVV10_effective_screening_length_A": -0.038}, "built-in_voltage_as_the_top's_electron_barrier_less_the_bottom's_interpolated_to_no_displacement_field_V": {"r²SCAN+rVV10": -0.69, "PBEsol": -0.64, "LDA": -0.64, "RPBE": -0.65, "TASK": -0.73, "the_methods_agree_in_sign": "yes"}, "mean_of_the_two_electron_barriers_upwards_less_downwards_eV": {"r²SCAN+rVV10": 0.58, "PBEsol": 0.55, "LDA": 0.55, "RPBE": 0.54, "TASK": 0.64, "the_methods_agree_in_sign": "yes"}, "energy_polarised_upwards_less_downwards_J_per_m2": {"r²SCAN+rVV10": -1.78, "PBEsol": -1.46, "LDA": -1.53, "RPBE": -1.36, "the_methods_agree_in_sign": "yes", "PBEsol_on_a_finer_k-mesh": -1.46}, "r²SCAN+rVV10_voltage_on_the_top_electrode_that_would_make_both_equally_stable_to_first_order_V": 0.64}, "what_the_change_does": {"about": "These are against the same capacitor with no change. The changed face was searched afresh, so they include any change in its reconstruction or registry, which can outweigh a small change's own effect. The N comes from N₂ at 0 K, with no zero-point energy or correction of the molecule's binding.", "without_the_change": "It stays polar, with 100% of the bulk's polarisation across its middle.", "polarised_upwards": {"outcome": "It stays polar, with 100% of the bulk's polarisation across its middle.", "shift_of_the_top's_electron_barrier_eV": {"r²SCAN+rVV10": -0.18, "PBEsol": -0.16, "LDA": -0.16, "RPBE": -0.18, "TASK": -0.17, "the_methods_agree_in_sign": "yes"}, "energy_of_the_change_eV_for_each_atom_added": {"r²SCAN+rVV10": -0.96, "PBEsol": -0.91, "LDA": -1.31, "RPBE": -0.24, "the_methods_agree_in_sign": "yes", "PBEsol_on_a_finer_k-mesh": -0.91}}, "polarised_downwards": {"outcome": "It stays polar, with 103% of the bulk's polarisation across its middle.", "shift_of_the_top's_electron_barrier_eV": {"r²SCAN+rVV10": -1.21, "PBEsol": -1.14, "LDA": -1.14, "RPBE": -1.15, "TASK": -1.32, "the_methods_agree_in_sign": "yes"}, "energy_of_the_change_eV_for_each_atom_added": {"r²SCAN+rVV10": 0.42, "PBEsol": 0.23, "LDA": -0.12, "RPBE": 0.82, "the_methods_agree_in_sign": "no", "PBEsol_on_a_finer_k-mesh": 0.22}}}, "polarised_upwards": {"outcome": "It stays polar, with 100% of the bulk's polarisation across its middle.", "between_the_outermost_cation_planes_A": 17.39, "barriers_at_the_bottom_and_top_eV": {"HSE06's edges on r²SCAN+rVV10's line-up": {"for_electrons": [3.2, 3.1], "for_holes": [2.47, 2.57]}, "r²SCAN+rVV10": {"for_electrons": [3.11, 3.01], "for_holes": [1.82, 1.92]}, "PBEsol": {"for_electrons": [2.58, 2.54], "for_holes": [1.64, 1.68]}, "LDA": {"for_electrons": [2.69, 2.63], "for_holes": [1.64, 1.69]}, "RPBE": {"for_electrons": [2.67, 2.61], "for_holes": [1.67, 1.73]}, "TASK": {"for_electrons": [3.96, 3.84], "for_holes": [2.05, 2.17]}, "PBEsol_on_a_finer_k-mesh": {"for_electrons": [2.61, 2.53], "for_holes": [1.61, 1.69]}}, "upward_field_in_the_film_MV_per_cm": {"r²SCAN+rVV10": -0.6, "PBEsol": -0.2, "LDA": -0.3, "RPBE": -0.3, "TASK": -0.7}, "r²SCAN+rVV10_in_the_middle": {"upward_polarisation_of_its_structure_at_no_field_uC_per_cm2": 134.8, "upward_displacement_field_uC_per_cm2": 134.6, "strain_across_the_film_percent": -0.1}, "r²SCAN+rVV10_cation_planes_from_the_bottom": {"height_A": [0.0, 2.49, 4.97, 7.45, 9.93, 12.41, 14.9, 17.39], "cations'_offset_above_their_layer's_anions_A": [0.56, 0.58, 0.59, 0.58, 0.59, 0.59, 0.59, 0.59], "that_offset_in_the_bulk_A": [0.59, 0.59, 0.59, 0.59, 0.59, 0.59, 0.59, 0.59], "states_at_the_Fermi_level_per_eV_and_cation": [0.007, 0.00071, 7.4e-05, 1e-05, 2.5e-05, 0.0002, 0.0014, 0.012], "cations'_mean_Bader_charge_e": [2.39, 2.4, 2.4, 2.4, 2.4, 2.4, 2.4, 2.35]}, "r²SCAN+rVV10_interfaces": {"bottom": {"outermost_cations_to_the_electrode's_first_plane_A": 2.64, "that_plane's_buckling_A": 0.05, "outermost_non-metals'_heights_beyond_those_cations_A": {"N": [0.56, 0.56, 0.57]}, "contacts_from_the_film_to_the_electrode": [{"pair": "N–Ru", "per_nm2": 12.0, "shortest_and_mean_A": [2.19, 2.2]}, {"pair": "Al–Ru", "per_nm2": 16.0, "shortest_and_mean_A": [2.83, 2.92]}], "Bader_charge_of_the_electrode's_nearer_half_e_per_nm2": 2.91, "outermost_non-metals'_mean_Bader_charges_e": {"N": -2.08}, "search": "PET-MAD relaxed 192 structures, and DFT tried 2. In J/m² over the chosen one they had 0.00, 0.01 in r²SCAN+rVV10, roughly, and 0.00, 0.09 on PET-MAD."}, "top": {"outermost_cations_to_the_electrode's_first_plane_A": 2.94, "that_plane's_buckling_A": 0.16, "outermost_non-metals'_heights_beyond_those_cations_A": {"N": [-0.65, -0.62, -0.5, 1.71, 1.76]}, "contacts_from_the_film_to_the_electrode": [{"pair": "N–Ru", "per_nm2": 24.0, "shortest_and_mean_A": [1.94, 1.99]}, {"pair": "Al–Ru", "per_nm2": 8.0, "shortest_and_mean_A": [2.87, 3.03]}], "Bader_charge_of_the_electrode's_nearer_half_e_per_nm2": 3.48, "outermost_non-metals'_mean_Bader_charges_e": {"N": -1.92}, "search": "PET-MAD relaxed 192 structures, and DFT tried 2. In J/m² over the chosen one they had 0.00, 0.06 in r²SCAN+rVV10, roughly, and 0.00, 0.02 on PET-MAD."}}, "r²SCAN+rVV10_structure": {"formula": "N26Al24Ru24", "cell_A": [[0.0, 5.371, 0.0], [-4.651, 2.685, 0.0], [1.391, -1.624, 33.599]], "atoms_x_y_z_A": "Ru -1.58 1.79 -6.84; Ru -3.89 3.13 -6.84; Ru -1.59 4.46 -6.82; Ru -3.91 5.81 -6.81; Ru -0.82 3.11 -4.70; Ru -0.78 5.81 -4.70; Ru -3.13 4.49 -4.70; Ru -3.13 7.15 -4.69; Ru -1.58 4.47 -2.67; Ru -1.58 1.65 -2.64; Ru -3.78 3.19 -2.64; Ru -4.02 5.88 -2.62; N -3.10 3.57 -0.57; N -1.55 0.91 -0.56; N -4.63 6.26 -0.56; Al -4.65 2.68 0.00; Al -1.54 2.69 0.00; Al -3.09 5.37 0.00; N -4.65 2.69 1.90; N -1.54 2.69 1.90; N -3.09 5.37 1.90; Al -1.55 0.90 2.49; Al -3.10 3.58 2.49; Al -4.64 6.27 2.49; N -1.54 0.90 4.38; N -3.10 3.58 4.38; N -4.64 6.27 4.38; Al -4.65 2.69 4.97; Al -1.54 2.69 4.97; Al -3.09 5.37 4.97; N -1.54 2.69 6.86; N -3.09 5.38 6.86; N -4.65 2.69 6.87; Al -1.55 0.90 7.45; Al -3.09 3.59 7.45; Al -4.65 6.27 7.45; N -3.10 3.59 9.34; N -4.65 6.27 9.34; N -1.55 0.90 9.35; Al -4.65 2.69 9.93; Al -1.55 2.69 9.93; Al -3.10 5.37 9.93; N -4.64 2.69 11.82; N -1.55 2.69 11.83; N -3.10 5.37 11.83; Al -1.54 0.90 12.40; Al -3.10 3.58 12.42; Al -4.65 6.28 12.42; N -1.53 0.89 14.29; N -3.10 3.58 14.32; N 0.00 3.60 14.32; Al -3.09 5.39 14.87; Al -1.55 2.67 14.89; Al -4.65 2.69 14.94; N -3.08 5.40 16.74; N -1.55 2.65 16.77; N -4.63 2.69 16.89; Al -4.65 6.22 17.34; Al -3.04 3.63 17.35; Al -1.56 6.26 17.47; N -2.53 4.14 19.10; N -0.11 3.00 19.15; Ru -1.72 5.59 20.26; Ru -4.09 4.18 20.32; Ru -1.73 2.82 20.32; Ru -4.02 6.96 20.43; Ru -0.21 0.17 22.46; Ru -2.49 1.49 22.46; Ru -2.51 4.20 22.50; Ru -0.19 2.84 22.51; Ru -1.75 2.84 24.58; Ru -4.07 4.18 24.59; Ru -4.07 6.88 24.66; Ru -1.74 5.53 24.66"}}, "polarised_downwards": {"outcome": "It stays polar, with 103% of the bulk's polarisation across its middle.", "between_the_outermost_cation_planes_A": 17.5, "barriers_at_the_bottom_and_top_eV": {"HSE06's edges on r²SCAN+rVV10's line-up": {"for_electrons": [3.23, 1.92], "for_holes": [2.47, 3.78]}, "r²SCAN+rVV10": {"for_electrons": [3.14, 1.83], "for_holes": [1.82, 3.13]}, "PBEsol": {"for_electrons": [2.65, 1.38], "for_holes": [1.6, 2.87]}, "LDA": {"for_electrons": [2.74, 1.49], "for_holes": [1.61, 2.86]}, "RPBE": {"for_electrons": [2.73, 1.46], "for_holes": [1.63, 2.9]}, "TASK": {"for_electrons": [3.95, 2.57], "for_holes": [2.08, 3.47]}, "PBEsol_on_a_finer_k-mesh": {"for_electrons": [2.63, 1.38], "for_holes": [1.61, 2.87]}}, "upward_field_in_the_film_MV_per_cm": {"r²SCAN+rVV10": -7.5, "PBEsol": -7.3, "LDA": -7.2, "RPBE": -7.3, "TASK": -7.9}, "r²SCAN+rVV10_in_the_middle": {"upward_polarisation_of_its_structure_at_no_field_uC_per_cm2": -138.7, "upward_displacement_field_uC_per_cm2": -141.8, "strain_across_the_film_percent": 0.4}, "r²SCAN+rVV10_cation_planes_from_the_bottom": {"height_A": [0.0, 2.53, 5.02, 7.52, 10.01, 12.51, 15.0, 17.5], "cations'_offset_above_their_layer's_anions_A": [-0.65, -0.61, -0.61, -0.61, -0.61, -0.61, -0.61, -0.56], "that_offset_in_the_bulk_A": [-0.59, -0.59, -0.59, -0.59, -0.59, -0.59, -0.59, -0.59], "states_at_the_Fermi_level_per_eV_and_cation": [0.013, 0.0046, 0.00039, 4.2e-05, 1.1e-05, 4.2e-05, 0.00039, 0.0043], "cations'_mean_Bader_charge_e": [2.27, 2.39, 2.4, 2.4, 2.4, 2.4, 2.39, 2.39]}, "r²SCAN+rVV10_interfaces": {"bottom": {"outermost_cations_to_the_electrode's_first_plane_A": 2.47, "that_plane's_buckling_A": 0.08, "outermost_non-metals'_heights_beyond_those_cations_A": {"N": [-0.66, -0.65, -0.63]}, "contacts_from_the_film_to_the_electrode": [{"pair": "Al–Ru", "per_nm2": 24.0, "shortest_and_mean_A": [2.58, 2.83]}], "Bader_charge_of_the_electrode's_nearer_half_e_per_nm2": -5.66, "outermost_non-metals'_mean_Bader_charges_e": {"N": -2.38}, "search": "Of 192 structures relaxed on PET-MAD, no other was distinct and low enough to try in DFT."}, "top": {"outermost_cations_to_the_electrode's_first_plane_A": 3.21, "that_plane's_buckling_A": 0.05, "outermost_non-metals'_heights_beyond_those_cations_A": {"N": [0.46, 0.55, 0.67, 1.89, 1.99]}, "contacts_from_the_film_to_the_electrode": [{"pair": "N–Ru", "per_nm2": 28.0, "shortest_and_mean_A": [2.01, 2.08]}], "bonds_between_non-metals": [{"pair": "N–N", "per_nm2": 8.0, "shortest_and_mean_A": [1.42, 1.44]}], "Bader_charge_of_the_electrode's_nearer_half_e_per_nm2": 5.01, "outermost_non-metals'_mean_Bader_charges_e": {"N": -1.34}, "search": "Of 192 structures relaxed on PET-MAD, no other was distinct and low enough to try in DFT."}}, "r²SCAN+rVV10_structure": {"formula": "N26Al24Ru24", "cell_A": [[0.0, 5.371, 0.0], [-4.651, 2.685, 0.0], [-0.289, 2.275, 33.815]], "atoms_x_y_z_A": "Ru -1.30 4.90 -6.70; Ru -3.64 6.24 -6.69; Ru -3.64 3.55 -6.69; Ru -1.32 2.21 -6.67; Ru -0.53 3.55 -4.57; Ru -2.88 2.20 -4.57; Ru -0.53 0.88 -4.56; Ru -2.84 4.88 -4.55; Ru -1.30 4.89 -2.51; Ru -3.65 6.23 -2.48; Ru -3.63 3.54 -2.46; Ru -1.29 2.22 -2.44; Al -3.17 7.18 -0.01; Al -0.04 1.79 -0.01; Al -1.62 4.49 0.01; N -1.61 2.69 0.63; N -3.17 5.39 0.65; N -0.06 5.38 0.66; Al -1.61 2.69 2.52; Al -3.17 5.39 2.53; Al -0.06 5.38 2.54; N -1.61 4.48 3.13; N -3.16 7.17 3.14; N -0.06 1.80 3.14; Al -3.16 7.17 5.02; Al -1.61 4.49 5.02; Al -0.06 1.80 5.03; N -0.07 5.38 5.63; N -3.16 5.38 5.63; N -1.61 2.70 5.63; Al -0.07 5.38 7.52; Al -3.17 5.38 7.52; Al -1.62 2.70 7.52; N -3.17 7.17 8.12; N -0.07 1.80 8.12; N -1.62 4.49 8.13; Al -3.17 7.17 10.01; Al -1.62 4.49 10.01; Al -0.07 1.80 10.01; N -0.07 5.38 10.62; N -3.17 5.38 10.62; N -1.62 2.70 10.62; Al -3.17 5.38 12.50; Al -1.62 2.70 12.50; Al -0.07 5.38 12.51; N -3.17 7.17 13.11; N -1.62 4.49 13.11; N -0.07 1.80 13.12; Al -3.17 7.17 14.99; Al -1.62 4.49 14.99; Al -0.07 1.80 15.01; N -0.07 5.37 15.61; N -3.16 5.38 15.61; N -1.63 2.70 15.61; Al 0.00 5.33 17.50; Al -3.16 5.46 17.50; Al -1.69 2.66 17.50; N -0.07 1.80 17.96; N -1.62 4.49 18.05; N -3.17 7.17 18.17; N -0.06 1.80 19.39; N -1.61 4.49 19.49; Ru -3.16 7.17 20.67; Ru -0.82 0.50 20.72; Ru -0.82 3.10 20.72; Ru -3.21 4.49 20.72; Ru -1.63 1.80 22.80; Ru -3.93 3.14 22.80; Ru -3.93 5.83 22.80; Ru -1.61 4.49 22.92; Ru -0.82 5.83 24.96; Ru -0.82 3.14 24.96; Ru -3.17 4.48 24.96; Ru -3.15 7.17 25.03"}}, "notes_on_the_results": {"doubts": ["In the capacitor that it's compared with, a finer k-mesh moves PBEsol's barriers by up to 0.036 eV (0.9% of its gap), and the voltage across the film from 0.184 to 0.132 V (by 28%)."]}, "run_times": ["r²SCAN+rVV10 relaxation of the film's bulk crystal in VASP (4 atoms): 126 s on 32 vCPUs (AMD EPYC).", "r²SCAN+rVV10, PBEsol, LDA, RPBE, TASK band edges of the film's bulk crystal in VASP (4 atoms): 22 s on 32 vCPUs (AMD EPYC).", "HSE06 band edges of the film's bulk crystal in VASP (4 atoms): 49 s on 32 vCPUs (AMD EPYC).", "r²SCAN+rVV10 Berry phases and PBEsol optical permittivity of the film's bulk crystal in VASP (4 atoms): 206 s on 32 vCPUs (Intel Xeon).", "r²SCAN+rVV10 relaxation of an electrode's bulk crystal in VASP (2 atoms): 217 s on 16 vCPUs (AMD EPYC).", "r²SCAN+rVV10 relaxation and single points of a molecule in VASP (2 atoms): 178 s on 16 vCPUs (AMD EPYC).", "search for an interface's structure with the learned potential PET-MAD, 4 runs (48 to 50 atoms): 222 to 435 s each on 32 vCPUs (AMD EPYC).", "first relaxation of a capacitor with the learned potential PET-MAD, 7 runs (60 to 74 atoms): 10 to 20 s each on 8 vCPUs (AMD EPYC, Intel Xeon).", "r²SCAN+rVV10 relaxation of a capacitor in VASP, with steps from PET-MAD, 7 runs (60 to 74 atoms): 629 to 2,381 s each on 32 vCPUs (AMD EPYC, Intel Xeon).", "r²SCAN+rVV10 single point of a capacitor in VASP, with Bader charges by critic2, 3 runs (72 to 74 atoms): 212 to 375 s each on 32 vCPUs (AMD EPYC).", "PBEsol, LDA, RPBE single points of a capacitor in VASP, 3 runs (72 to 74 atoms): 340 to 412 s each on 32 vCPUs (AMD EPYC).", "PBEsol single point of a capacitor in VASP, 3 runs (72 to 74 atoms): 272 to 343 s each on 32 vCPUs (AMD EPYC).", "r²SCAN+rVV10 single point of a capacitor with spin in VASP, 3 runs (72 to 74 atoms): 650 to 879 s each on 32 vCPUs (AMD EPYC).", "TASK single point of a capacitor in VASP, 3 runs (72 to 74 atoms): 246 to 293 s each on 32 vCPUs (AMD EPYC).", "r²SCAN+rVV10 band edges and Berry phase of a crystal that repeats the film's middle in VASP, 3 runs (4 atoms): 41 to 85 s each on 32 vCPUs (AMD EPYC)."]}